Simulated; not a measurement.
{"material": "amorphous Si₇₈N₁₇O₅ at 2.291 g/cm³", "family": "covalent amorphous films", "design": {"base": "Si", "second": "O", "second_percent": 5, "third": "N", "third_percent": 17, "fourth": null, "fourth_percent": 0, "packing": 92}, "nominal_atomic_percent": {"N": 17.0, "O": 5.0, "Si": 78.0}, "method": "One cell of this glass, which learned potentials quenched from the melt and DFT then relaxed. One cell's values scatter about the glass's. Springs hindered gas molecules from forming while it was hot, and where there is Si they also hinder any O from bonding to C or H. The density is an input. So fast a quench leaves far more dangling bonds than a real film has, and the composition may really crystallise or unmix. VASP then calculated the cells in r²SCAN+rVV10 at one k-point, without spin. A cell counts as relaxed if no force is over 0.15 eV/Å. A learned potential proposes how the ions follow a strain or a field, and directions in which it slides are pinned. That can leave one cell's modulus a fifth too high. The moduli are Voigt's averages, an upper bound. Neighbours are counted within 0.4 Å of the sum of their covalent radii but not across four-membered rings, and their means are over the atoms other than hydrogen. The mean bond length averages each kind of bond's median, and leaves out bonds to hydrogen. The formation energy is from the elements' crystals and molecules, whose runs had their own cutoff and k-meshes, with no correction. The electrons' responses are plain r²SCAN's. The spectrum is of independent electrons on a finer mesh, with the empty bands raised by HSE06's shift. The index is at 633 nm, from ε∞ in a finite field, with that spectrum's dispersion. A defect's absorption can pull a cell's index below √ε∞.", "check_against_measurements": {"summary": "Against measurements on deposited films, at their measured densities, this method's mean error, and its root-mean-square error in a change, were: Young's modulus 15% high and 31% (9 cases, and 4 with no value); index 31% high and 76% (10 cases, and 7 with no value); dielectric constant κ 4% low and 23% (13 cases, and 1 with no value). Over amorphous materials of all sorts, they were 1% high and 2% for 50 bond lengths, and 1% high and 13% for 53 coordination numbers. The index did no better than predicting no change. No formation energy or thermal conductivity was compared.", "properties": {"Young's modulus": {"bar": "missed, with an error in a change of 31%, against a bar of 22% and 143% for predicting no change", "least_change_taken_as_resolved": "37%"}, "dielectric constant κ": {"bar": "missed, with an error in a change of 23%, against a bar of 15% and 40% for predicting no change", "least_change_taken_as_resolved": "27%"}, "mean bond length": {"bar": "missed, with an error in a change of 2.7% among films, against a bar of 2% and 22% for predicting no change", "least_change_taken_as_resolved": "4%"}, "mean coordination number": {"bar": "missed, with an error in a change of 13% (15% among films), against a bar of 10% and 69% for predicting no change", "least_change_taken_as_resolved": "17%"}}, "failed": {"refractive index": "an error in a change of 76%, against a bar of 3.5% and 18% for predicting no change"}}, "atoms_in_the_cell": {"N": 18, "O": 5, "Si": 81}, "density_g_per_cm3": 2.291, "youngs_modulus_gpa": 124.757, "mean_coordination": 3.712, "mean_bond_length_angstrom": 2.173, "formation_energy_ev_per_atom": -0.303, "pressure_gpa": -3.245, "bulk_modulus_gpa": 74.479, "shear_modulus_gpa": 51.095, "electronic_dielectric_constant": 11.079, "hse06_gap_between_levels_at_gamma_ev": 0.885, "failures": [], "structure_from_the_learned_potential": {"cubic_cell_side_angstrom": 12.363, "positions_angstrom": {"N": [[6.301, 0.073, 6.822], [5.999, 5.036, 11.694], [6.657, 7.539, 1.085], [7.123, 5.309, 1.987], [5.421, 12.051, 1.403], [8.369, 2.697, 2.765], [6.4, 9.81, 2.724], [9.445, 0.647, 10.36], [7.479, 2.86, 10.779], [6.863, 10.127, 12.357], [7.629, 10.337, 5.138], [8.097, 7.825, 3.635], [4.722, 2.51, 11.15], [10.354, 1.226, 3.154], [5.653, 8.171, 5.067], [4.951, 11.896, 11.111], [8.159, 0.796, 5.021], [5.628, 12.015, 4.165]], "O": [[7.321, 0.466, 11.978], [5.784, 3.456, 3.462], [7.858, 12.242, 2.6], [7.025, 0.614, 9.324], [6.339, 2.936, 1.001]], "Si": [[9.636, 8.033, 4.509], [2.269, 3.484, 2.407], [4.213, 3.673, 3.94], [7.249, 3.953, 9.383], [6.907, 11.952, 5.307], [2.808, 7.898, 9.387], [7.919, 6.902, 2.135], [1.132, 11.492, 10.909], [7.08, 3.309, 7.152], [11.922, 6.244, 0.92], [0.086, 1.62, 5.861], [4.757, 11.035, 9.599], [11.457, 10.345, 11.167], [10.117, 6.066, 5.649], [5.123, 7.362, 8.686], [10.641, 2.938, 6.457], [1.795, 2.87, 9.097], [7.858, 9.584, 11.0], [0.142, 12.262, 7.412], [3.677, 9.425, 1.03], [11.367, 2.639, 0.398], [0.212, 4.48, 11.988], [3.607, 6.332, 0.913], [7.668, 0.066, 7.909], [6.42, 9.386, 9.162], [10.109, 2.891, 2.539], [0.372, 0.932, 9.566], [10.559, 3.834, 8.837], [7.929, 5.658, 6.818], [3.536, 3.72, 10.601], [1.735, 5.07, 5.978], [2.238, 0.419, 0.206], [2.552, 10.217, 9.411], [11.516, 8.186, 10.249], [5.798, 6.859, 6.337], [5.937, 5.977, 0.802], [9.29, 7.478, 10.767], [3.904, 8.063, 4.687], [0.245, 10.893, 4.198], [0.624, 6.898, 8.909], [3.677, 1.863, 5.357], [10.732, 1.844, 10.431], [3.898, 5.735, 5.373], [3.853, 12.068, 4.143], [5.303, 1.544, 6.998], [6.033, 9.122, 1.161], [0.839, 1.683, 1.675], [2.502, 10.21, 5.267], [11.19, 9.224, 0.954], [3.955, 0.964, 10.919], [0.017, 6.588, 6.675], [6.908, 9.024, 4.169], [0.698, 6.999, 2.848], [7.837, 1.193, 10.623], [8.486, 10.25, 8.201], [0.839, 4.849, 3.841], [1.923, 2.839, 6.665], [9.119, 9.827, 5.975], [8.849, 5.593, 9.109], [9.531, 11.201, 10.199], [2.278, 11.366, 7.402], [0.262, 4.654, 9.627], [2.91, 7.839, 2.557], [9.823, 7.209, 0.724], [8.656, 1.692, 6.475], [8.644, 1.072, 3.409], [6.381, 11.539, 2.702], [11.65, 8.843, 3.402], [3.821, 0.51, 8.509], [2.455, 4.432, 0.255], [10.933, 4.261, 4.388], [2.811, 7.984, 11.759], [0.408, 8.716, 5.748], [3.704, 11.71, 1.704], [6.148, 3.282, 11.806], [11.997, 0.768, 3.562], [6.974, 3.618, 2.35], [5.361, 5.254, 10.014], [0.492, 8.0, 12.17], [11.383, 10.573, 6.217], [6.169, 11.719, 12.266]]}}, "structure_relaxed_by_dft": {"cubic_cell_side_angstrom": 12.363, "positions_angstrom": {"N": [[6.313, 0.073, 6.831], [5.982, 5.047, 11.69], [6.654, 7.552, 1.078], [7.107, 5.323, 1.973], [5.424, 12.068, 1.41], [8.341, 2.727, 2.777], [6.386, 9.818, 2.734], [9.431, 0.643, 10.359], [7.476, 2.875, 10.777], [6.868, 10.14, 0.013], [7.641, 10.352, 5.121], [8.126, 7.847, 3.602], [4.721, 2.514, 11.133], [10.331, 1.28, 3.153], [5.692, 8.133, 5.063], [4.961, 11.898, 11.111], [8.159, 0.81, 5.027], [5.636, 12.035, 4.168]], "O": [[7.315, 0.482, 11.976], [5.753, 3.473, 3.454], [7.873, 12.249, 2.603], [7.032, 0.629, 9.318], [6.313, 2.945, 1.001]], "Si": [[9.641, 8.051, 4.511], [2.25, 3.477, 2.4], [4.182, 3.696, 3.922], [7.263, 3.97, 9.39], [6.909, 11.959, 5.304], [2.802, 7.883, 9.41], [7.924, 6.91, 2.114], [1.15, 11.479, 10.907], [7.077, 3.303, 7.177], [11.917, 6.174, 0.966], [0.096, 1.579, 5.855], [4.753, 11.033, 9.593], [11.445, 10.375, 11.168], [10.104, 6.068, 5.63], [5.113, 7.355, 8.682], [10.656, 2.905, 6.437], [1.797, 2.851, 9.111], [7.843, 9.589, 11.009], [0.148, 12.233, 7.422], [3.663, 9.431, 1.059], [11.372, 2.623, 0.401], [0.218, 4.461, 11.983], [3.59, 6.319, 0.91], [7.678, 0.062, 7.913], [6.41, 9.381, 9.169], [10.078, 2.933, 2.515], [0.373, 0.923, 9.565], [10.565, 3.823, 8.825], [7.94, 5.63, 6.811], [3.54, 3.731, 10.585], [1.733, 5.051, 6.019], [2.246, 0.409, 0.206], [2.555, 10.194, 9.429], [11.528, 8.224, 10.26], [5.795, 6.819, 6.328], [5.914, 5.997, 0.797], [9.315, 7.483, 10.765], [3.917, 8.11, 4.732], [0.239, 10.931, 4.217], [0.611, 6.916, 8.901], [3.68, 1.869, 5.334], [10.735, 1.825, 10.453], [3.867, 5.747, 5.359], [3.857, 12.039, 4.167], [5.314, 1.559, 6.983], [6.021, 9.136, 1.171], [0.841, 1.66, 1.678], [2.546, 10.209, 5.276], [11.241, 9.184, 0.913], [3.963, 0.963, 10.922], [12.342, 6.57, 6.635], [6.92, 9.024, 4.167], [0.712, 7.012, 2.877], [7.829, 1.212, 10.625], [8.48, 10.228, 8.212], [0.852, 4.858, 3.855], [1.921, 2.806, 6.663], [9.119, 9.844, 5.978], [8.871, 5.598, 9.107], [9.51, 11.204, 10.196], [2.289, 11.333, 7.413], [0.249, 4.663, 9.614], [2.944, 7.812, 2.579], [9.839, 7.191, 0.722], [8.667, 1.685, 6.486], [8.629, 1.1, 3.415], [6.386, 11.552, 2.707], [11.62, 8.87, 3.345], [3.839, 0.497, 8.487], [2.455, 4.414, 0.25], [10.94, 4.27, 4.37], [2.813, 7.99, 11.782], [0.464, 8.708, 5.742], [3.706, 11.71, 1.714], [6.138, 3.29, 11.804], [11.957, 0.758, 3.548], [6.947, 3.636, 2.348], [5.366, 5.272, 10.004], [0.504, 7.9, 12.192], [11.379, 10.575, 6.205], [6.168, 11.732, 12.278]]}}, "run_times": ["melt and quenches on learned NEPs in LAMMPS, and an anneal on PET-MAD-S 1.6, 6 runs (97 to 104 atoms): 4,287 to 5,875 s each on 4 vCPUs (AMD EPYC).", "r²SCAN+rVV10 relaxation in VASP, 6 runs (97 to 104 atoms): 316 to 898 s each on 16 vCPUs (AMD EPYC, Intel Xeon).", "r²SCAN response to a field in VASP, 2 runs (97 to 104 atoms): 1,942 to 3,420 s each on 16 vCPUs (AMD EPYC).", "r²SCAN+rVV10 force constants in VASP, 2 runs (97 to 104 atoms): 561 to 817 s each on 16 vCPUs (AMD EPYC, Intel Xeon).", "r²SCAN+rVV10 elastic constants in VASP, 6 runs (97 to 104 atoms): 667 to 1,598 s each on 16 vCPUs (AMD EPYC, Intel Xeon).", "HSE06 levels in VASP, 4 runs (97 to 104 atoms): 93 to 152 s each on 16 vCPUs (Intel Xeon).", "r²SCAN optical spectrum in VASP, 4 runs (97 to 104 atoms): 320 to 524 s each on 16 vCPUs (Intel Xeon).", "r²SCAN response to a field in VASP, with no result, 2 runs: 55 to 107 s each on 16 vCPUs (AMD EPYC, Intel Xeon)."]}